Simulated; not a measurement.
{"formula": "V2Ru3", "space_group": "I4/mmm", "property": "Mössbauer parameters", "of": {"nucleus": "99Ru"}, "method": {"name": "r²SCAN", "program": "dft", "known_error": "In our tests its isomer shifts missed 11 measured ones by 0.06 mm/s on average, of a range of 1.9."}, "notes": ["The parameters are for atoms at rest. Velocities are for the γ ray of 89.4 keV. The coupling is eQVzz, for the excited level's tabulated quadrupole moment Q of +231 mb (Stone, IAEA, INDC(NDS)-0833, 2021). A site's number counts its element's sites in the structure's order.", "The isomer shift is against Ru metal, from the density at the nucleus by a straight line that is fitted to the measured shifts of 11 sites. Four of those are complex ions, which we calculated in salts of our own choice. We haven't compared this nucleus's calculated couplings with measured ones."], "structure": {"cell": {"a": 2.982, "c": 15.264}, "sites": [["V", "4e", 0, 0, 0.3975], ["Ru", "2a", 0, 0, 0], ["Ru", "4e", 0, 0, 0.1862]], "relaxed_in": "r²SCAN", "starting_structure": "a calculated one from the Alexandria database"}, "values": {"sites": {"Ru1": {"isomer_shift_mm_per_s": 0.04, "quadrupole_coupling_mm_per_s": -0.08, "Vzz_1e21_V_per_m2": -0.97, "asymmetry": 0, "Vzz_axis": "along c (towards a neighbouring Ru)"}, "Ru2": {"isomer_shift_mm_per_s": -0.02, "quadrupole_coupling_mm_per_s": -0.13, "Vzz_1e21_V_per_m2": -1.64, "asymmetry": 0, "Vzz_axis": "along c"}}, "mean_isomer_shift_mm_per_s": 0.0}, "ground_state": {"method": "r²SCAN", "program": "dft", "energy_above_hull_meV_per_atom": 64, "magnetic_order": "none"}, "notes_on_the_results": {"notes": ["By Löwdin's projections, Ru1's d orbitals hold 7.33 electrons, and dxy + dx²−y² − (dxz + dyz)/2 − dz² is +0.05, with z along the axis of Vzz; Ru2's d orbitals hold 7.31 electrons, and dxy + dx²−y² − (dxz + dyz)/2 − dz² is −0.01, with z along the axis of Vzz. These counts move charge from anions to cations, so they compare only between sites with like neighbours, and to about 0.03 electron. A positive imbalance makes Vzz more positive, but uneven p orbitals, which aren't counted, often outweigh it."]}, "run_times": {"this_property": ["r²SCAN single point with electric field gradients, 2 runs (5 atoms): 14 s (2,700 k-points) and 31 s (6,561 k-points) on 4 vCPUs (AMD EPYC).", "r²SCAN single point (5 atoms, 1,600 k-points): 10 s on 4 vCPUs (AMD EPYC).", "Together these used 3.7 vCPU-minutes."]}}